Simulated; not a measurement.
{"formula": "Mg5SeS4", "space_group": "I4/mmm", "property": "point defect", "of": {"defect": "Li on Mg's site", "site": ["Mg", "2a", 0, 0, 0]}, "method": {"name": "DD-RSH-CAM supercell at one k-point, with the atoms held where r²SCAN left them after a search in PBEsol, and corrected for its size", "program": "VASP 6.6.1, with our DFT code for the band gap and the permittivities, and pydefect 0.10.1 for the correction", "known_error": "Four deep acceptors' levels were 0.4 to 1.2 eV deeper than measured."}, "notes": ["This Li has no valence electron left to give once the defect's charge is −1, so at +1 the further holes are on the host's atoms. Only the nearest neighbours are listed, so longer bonds may be left out.", "The remaining notes are on the crystal's structure and ground state.", "The gap in r²SCAN is typically 20 to 30% too narrow, by our tests."], "caution": "Some of these results are doubtful; see the notes after them.", "values": {"host_band_gap_eV": 4.11, "stable_charges": [1, -1], "further_charges_may_be_stable": true, "transition_levels": [{"charges": "+1/-1", "above_valence_band_eV": 0.51, "below_conduction_band_eV": 3.6}]}, "structure": {"cell": {"a": 3.722, "c": 26.274}, "sites": [["Mg", "2a", 0, 0, 0], ["Mg", "4e", 0, 0, 0.2003], ["Mg", "4e", 0, 0, 0.3964], ["Se", "2b", 0, 0, 0.5], ["S", "4e", 0, 0, 0.1018], ["S", "4e", 0, 0, 0.2989]], "relaxed_in": "r²SCAN", "starting_structure": "a calculated one from the Alexandria database"}, "ground_state": {"method": "r²SCAN", "program": "our DFT code", "energy_above_hull_meV_per_atom": 13, "magnetic_order": "none"}, "notes_on_the_results": {"notes": ["Charges from +3 to −1 were calculated, in a supercell of 90 atoms whose images lie 11.2 Å apart. There, at one mean-value k-point, away from Γ, VASP relaxed 16 defect structures with PBEsol, and then, with r²SCAN, the best at each charge that the defect held. A relaxation stops, often at its first step in the second functional, once it is predicted to gain under 4 meV more in the first or 8 meV in the second, and that gain is counted. One that runs out of steps may have up to 50 meV left. The size correction (after Kumagai and Oba) uses a static permittivity of 15.5 to 15.9 by axis. Of three sites it is on the one that is lowest at a charge of −1, by 0.12 and 0.13 eV in PBEsol. Its other charges were started only there, and on another site its levels may differ.", "VASP then ran DD-RSH-CAM on three of the defect's structures and on the perfect cell, with the atoms held. Those are the states that were stable in r²SCAN or might become so, and the hybrid hasn't tested any other charge. The valence-band top is the perfect cell's highest level, moved by r²SCAN's step from its k-point to the true top, and the gap of 4.1 eV is DD-RSH-CAM's by our DFT code. DD-RSH-CAM's share of exact exchange falls from 100% at short range to 20% at long range, which is the inverse of the crystal's electronic permittivity, and is half way between at 0.4 Å.", "As the Fermi level rises through the gap, the defect's charge goes from +1 to −1. (+1/−1) lies 0.51 eV above the valence-band top and 3.60 eV below the conduction-band bottom. It takes more than one electron at once, but there the charge 0 lies 0.04 eV higher, so near that a negative U isn't shown.", "Counting from the valence-band top, the study from r²SCAN's energies, in HSE06's gap of 3.5 eV, has (0/−1) at 0.53 eV. That puts (0/−1) 2.98 eV below HSE06's conduction-band bottom. That study's energy at a charge of 0 isn't plain r²SCAN's, whose self-interaction tends to spread a carrier. The trapped hole's energy is taken from its orbital, as calculated in the same structure without that carrier.", "At a charge of −1, it has 4 Se at 2.63 Å and 2 S at 2.73 to 2.76 Å, where Mg had 4 Se at 2.63 Å and 2 S at 2.68 Å. At a charge of +1, it has 2 S at 2.58 to 2.97 Å and 4 Se at 2.63 to 2.68 Å, where Mg had 4 Se at 2.63 Å and 2 S at 2.68 Å, and 2 S atoms have moved 0.7 to 0.8 Å off their sites, and two S have formed a bond of 2.17 Å.", "With self-interaction taken out, the study in r²SCAN traps a hole 0.53 eV from the valence-band top, at a charge of 0. Methods can differ by half an eV or more on such a carrier, even on one structure.", "No starting structure put a second hole into the first one's distortion, so a state with two may lie lower than any here, which would deepen its level or add one."]}, "run_times": {"this_property": ["Our DFT code, r²SCAN DFPT permittivity and Born charges with their ground state (10 atoms, 49 k-points, further k-points of its own for the field's response): 30 s on 4 vCPUs (AMD EPYC).", "Our DFT code, RPA@r²SCAN dielectric matrix at one q-point with its ground state (10 atoms, 9 k-points, 759 empty bands, 150 eV screening cutoff): 18 s on 16 vCPUs (AMD EPYC).", "Our DFT code, DD-RSH-CAM single point (10 atoms, 25 k-points): 15 s on 16 vCPUs (AMD EPYC).", "Our DFT code, DD-RSH-CAM's screened stand-in single point with band energies (10 atoms, 25 k-points, bands at 4 k-points): 30 s on 16 vCPUs (AMD EPYC).", "Our DFT code, r²SCAN single point (10 atoms, 49 k-points): 6 s on 4 vCPUs (AMD EPYC).", "Our DFT code, HSE06 single point with band energies (10 atoms, 25 k-points, bands at 4 k-points): 22 s on 16 vCPUs (AMD EPYC).", "Our DFT code, r²SCAN single point with band energies (10 atoms, 144 k-points, bands at 4 k-points): 6 s on 4 vCPUs (AMD EPYC).", "Our DFT code, r²SCAN DFPT Γ-point phonons, permittivity and Born charges with their ground state (10 atoms, 49 k-points, further k-points of its own for the field's response): 23 s on 16 vCPUs (Intel Xeon).", "pydefect, finite-size charge corrections, 24 runs: 2 to 4 s each on 4 vCPUs (AMD EPYC), summing to 69 s.", "Its runs, timed or not, include those on the perfect crystal, and the semilocal search for the defect's structures."]}}